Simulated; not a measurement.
{"formula": "Cu2Al2Se3S", "space_group": "C2", "property": "point defect", "of": {"defect": "Mg on Cu's site"}, "method": {"name": "HSE06 supercell at one k-point, with the atoms held where r²SCAN left them after a search in PBEsol, and corrected for its size", "program": "VASP 6.6.1, with our DFT code for the band gap and the permittivities, and pydefect 0.10.1 for the correction", "known_error": "Twenty donors' levels were 0.13 eV from measured ones on average, but the eight deeper than 0.1 eV were 0.3 off and the worst 1.2."}, "notes": ["Charges from +1 to −1 were calculated, in a supercell of 48 atoms whose images lie 10.3 Å apart. There, at one mean-value k-point, away from Γ, VASP relaxed nine defect structures with PBEsol, and then, with r²SCAN, the best at each charge that the defect held. A relaxation stops, often at its first step in the second functional, once it is predicted to gain under 4 meV more in the first or 8 meV in the second, and that gain is counted. One that runs out of steps may have up to 50 meV left. The size correction (after Kumagai and Oba) uses a static permittivity of 8.5 to 8.9 by axis.", "This Mg has its usual valence at a charge of +1, so at −1 the last electrons may be trapped on the host's atoms beside it, or lie in its own 3s shell. Only the nearest neighbours are listed, so longer bonds may be left out.", "The remaining notes are on the crystal's structure and ground state.", "r²SCAN puts Cu's and Ag's filled d levels too high, so such a compound's gap is typically 0.6 to 1.1 eV too narrow, and can close."], "caution": "Some of these results are doubtful; see the notes after them.", "structure": {"cell": {"a": 12.183, "b": 5.52, "c": 5.516, "beta": 116.53}, "sites": [["Cu", "4c", 0.1179, 0, 0.8519], ["Al", "4c", 0.1227, 0.4793, 0.3787], ["Se", "2a", 0, 0.7332, 0], ["Se", "4c", 0.2502, 0.7341, 0.7502], ["S", "2b", 0, 0.2471, 0.5]], "relaxed_in": "r²SCAN", "starting_structure": "a calculated one from the Open Quantum Materials Database"}, "values": {"host_band_gap_eV": 2.46, "stable_charges": [1, -1], "further_charges_may_be_stable": true, "transition_levels": [{"charges": "+1/-1", "above_valence_band_eV": 2.37, "below_conduction_band_eV": 0.09}]}, "ground_state": {"method": "r²SCAN", "program": "our DFT code", "energy_above_hull_meV_per_atom": 4, "magnetic_order": "none"}, "notes_on_the_results": {"notes": ["VASP then ran HSE06 on three of the defect's structures and on the perfect cell, with the atoms held. Those are the states that were stable in r²SCAN or might become so, and the hybrid hasn't tested any other charge. The valence-band top is the perfect cell's highest level, moved by r²SCAN's step from its k-point to the true top, and the gap of 2.5 eV is HSE06's by our DFT code.", "As the Fermi level rises through the gap, the defect's charge goes from +1 to −1. (+1/−1) lies 2.37 eV above the valence-band top and 0.09 eV below the conduction-band bottom. It takes more than one electron at once, but there the charge 0 lies 0.05 eV higher by a hydrogen-like estimate, so near that a negative U isn't shown.", "Counting from the valence-band top, the study from r²SCAN's energies, in the same gap, has (+1/−1) at 2.32 eV.", "At a charge of +1, it has 1 S at 2.43 Å and 3 Se at 2.52 Å, where Cu had 1 S at 2.28 Å and 3 Se at 2.43 Å. At a charge of −1, it has 3 Se at 2.52 to 2.55 Å, 1 S at 2.61 Å and 1 Cu at 2.67 Å, where Cu had 1 S at 2.28 Å and 3 Se at 2.43 Å, and lies 0.4 Å off the site, and one Cu atom has moved 1.3 Å towards the defect's site.", "The level (+1/−1) lies so near the conduction-band bottom that the charge −1 may not be stable. HSE06 often makes so wide a gap too narrow, by a few tenths of an eV or, in the widest, by over 2 eV, so levels may lie further from one edge or both than is given, and one just inside the true gap may be missed."]}, "run_times": {"this_property": ["Our DFT code, r²SCAN single point (8 atoms, 60 k-points): 9 s on 4 vCPUs (Intel Xeon).", "Our DFT code, HSE06 single point with band energies (8 atoms, 60 k-points, bands at 2 k-points): 64 s on 16 vCPUs (AMD EPYC).", "Our DFT code, r²SCAN single point with band energies (8 atoms, 135 k-points, bands at 4 k-points): 18 s on 4 vCPUs (Intel Xeon 6975P-C).", "Our DFT code, r²SCAN DFPT Γ-point phonons, permittivity and Born charges with their ground state (8 atoms, 96 k-points, further k-points of its own for the field's response): 1.9 min on 4 vCPUs (AMD EPYC 9R45).", "pydefect, finite-size charge corrections, 10 runs: 2 s each on 4 vCPUs (AMD EPYC), summing to 20 s.", "Its runs, timed or not, include those on the perfect crystal, and the semilocal search for the defect's structures."]}}